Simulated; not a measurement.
{"subject": "Diffusion of one B adatom on fcc Co(100)", "series": ["Adatoms on fcc Co(100), in which the adatom changes", "B adatoms on metals' fcc (100) faces, in which the substrate's metal changes"], "substrate": "The cell has Co₈₀ and one adatom, in 10.06 × 10.06 Å at 90°, and is 22.8 Å high. It was cut from the fcc crystal (a = 3.557 Å in RPBE), with close-packed rows along x, and its lowest 32 atoms are held. In RPBE the slab's moments of over 0.3 μB are all parallel. The clean slab was relaxed in each semilocal method, also from one random shake, which found nothing lower by over 0.02 eV. No other reconstruction was tried, whatever the real face does.", "method": {"RPBE": "Plane-wave PAW in the DFT code, with a cutoff of 420 eV (the middle of a smooth one), 3 × 3 k-points centred on Γ, Gaussian smearing of 0.15 eV extrapolated to zero, and a dipole correction. Spin is collinear, with a free moment. Each site and saddle is converged to 0.03 eV/Å on DFT's own forces, and each saddle's DFT curvature along its path is negative or nearly zero, unless a doubt says otherwise. Forces had an SCF tolerance of 1e-6 eV an atom, which is looser than the default. Each energy had the default, and the program's search for lower electronic states. In a magnetic slab that search keeps the order of the slab's moments.", "r²SCAN+rVV10": "Converged in the same way at its own lattice constant (-1.5%), with a cutoff of 510 eV. Its points began at RPBE's, and it had no search of its own for other sites or paths.", "search": "The learned potential PET-OMat-S v1.0.0, corrected to this case's 9 RPBE points, proposed the structures. From 5 unlike places it found 1 site and traced 2 paths between sites. Exchange with the surface's atoms isn't covered. Every energy here is DFT's, but which sites a saddle joins, and the stability of each point in other directions, rest on that corrected potential.", "left_out": "The energies have no zero-point or thermal part, and no spin–orbit coupling. The cell is neutral, and the surface has no defects but those named."}, "known_errors": ["Against 87 measured barriers on flat faces, mostly of metals, r²SCAN+rVV10's median error is 26% (0.08 eV), more often too high than too low, which misses our mark of 20%. Between cases that share an adatom or a substrate and differ by over 0.1 eV, it has the right order in 169 of 186 pairs, with a mean error of 47% of the mean difference. The measurements have errors too, and those of different laboratories sometimes differ severalfold. On the 67 that all three have, the median errors are 25% in r²SCAN+rVV10, 26% in PBEsol and 19% in RPBE.", "Against 26 measured adsorption energies of metal atoms, nearly all on metals, r²SCAN+rVV10's median error is 26% (0.53 eV; always guessing the measured median gives 15%), and it binds too strongly in 21. That misses our mark of 10%.", "A harder search from other starts, begun on another potential, was made for 24 random cases of this sort. It changed none of 31 barriers by over 0.03 eV, and 2 more had a value in only one of the searches. Rearranged structures are only met by chance, and it met one over 0.1 eV below the usual search's lowest in 1 of those cases. In one its lowest site was 1.6 eV (20%) higher.", "In 15 random cases on flat metals, two more layers with a finer k-mesh and more vacuum changed barriers by a mean of 0.01 eV (2% of their mean size) and at most 0.03 eV, and adsorption energies by a mean of 0.04 eV (1% or less of their mean size) and at most 0.14 eV. In 1 case the larger cell gave no barrier. In one more the two cells' lowest sites were unlike structures, 2.8 eV apart.", "In 11 random cases on flat metals, a wider cell changed barriers by a mean of 0.01 eV (3% of their mean size) and at most 0.07 eV, and adsorption energies by a mean of 0.04 eV (1% of their mean size) and at most 0.11 eV. In one more the two cells' lowest sites were unlike structures, 1.1 eV apart."], "meanings": "An adsorption energy is from the clean slab and the free atom, and is negative where the atom binds. A barrier for hopping is the highest saddle on the lowest route that was found from the adatom's lowest site to a copy of it, less that site's energy. A structure counts as rearranged, and not as a site, if an atom of the slab has left its place, or if the adatom lies over 2 Å below where it would touch the slab from above (by covalent radii).", "energies_eV": {"barrier for hopping, in the easiest direction": {"RPBE": 1.662, "r²SCAN+rVV10": 1.416}, "adsorption energy": {"RPBE": -6.161, "r²SCAN+rVV10": -6.166}}, "rates_per_second": {"about": "At 25, 100, 250 and 400 °C, for crossing one copy of that saddle from the site that its barrier counts from, by transition-state theory with no tunnelling or recrossing. Every method takes RPBE's prefactors, which treat the adatom alone, on a held slab, as a quantum harmonic oscillator. The prefactors haven't been checked against measurements, and an error of 0.1 eV in a barrier changes a rate 49-fold at 25 °C and 5.6-fold at 400 °C.", "hopping, in the easiest direction": {"prefactor": "1.7e13, 1.5e13, 1.4e13, 1.4e13 (from vibrations of 10.8, 16.4 and 16.4 THz at the site, and 12.8 and 16.8 THz across the saddle)", "RPBE": "1.3e-15, 5.5e-10, 1.4e-3, 5.0e0", "r²SCAN+rVV10": "1.9e-11, 1.2e-6, 3.3e-1, 3.5e2"}}, "routes_in_RPBE": {"barrier for hopping, in the easiest direction": "Routes of this height span the whole plane. On the corrected potential one of them has 1 move, of 2.5 Å, and advances by (-2.5, 0.0) Å."}, "sites_and_saddles_in_RPBE": {"lowest site": {"place": "a fourfold hollow", "nearest_neighbours_A": "4 Co at 1.96, 1 Co at 2.17", "height_over_the_clean_slab's_outermost_atom_A": 0.52, "most_displaced_atom_of_the_slab": "Co, by 0.13 Å", "adatom's_Bader_charge_e": -0.38, "adatom's_Hirshfeld_moment_muB_along_the_top_layer's": -0.15, "change_in_the_work_function_eV": 0.16, "atoms_around_the_adatom_A": "B 0.00 0.00 0.00; Co 1.34 1.34 -0.47; Co 1.34 -1.34 -0.47; Co -1.34 1.34 -0.47; Co -1.34 -1.34 -0.47; Co 0.00 0.00 -2.17; Co 2.51 0.00 -2.22; Co 0.00 2.51 -2.22; Co 0.00 -2.51 -2.22; Co -2.51 0.00 -2.22; Co 3.78 1.25 -0.53; Co 1.25 3.78 -0.53; Co 3.78 -1.25 -0.53; Co 1.25 -3.78 -0.53; Co -1.25 3.78 -0.53; Co -1.25 -3.78 -0.53; Co -3.78 -1.25 -0.53; Co -3.78 1.25 -0.53"}, "saddle of the hop": {"energy_over_the_lowest_site_eV": 1.662, "place": "a bridge", "nearest_neighbours_A": "2 Co at 1.85", "height_over_the_clean_slab's_outermost_atom_A": 1.31, "most_displaced_atom_of_the_slab": "Co, by 0.04 Å", "adatom's_Bader_charge_e": -0.09, "adatom's_Hirshfeld_moment_muB_along_the_top_layer's": -0.18, "change_in_the_work_function_eV": 0.16, "adatom's_rough_share_of_the_motion_along_the_path": 0.93, "atoms_around_the_adatom_A": "B 0.00 0.00 0.00; Co 1.30 0.00 -1.32; Co -1.30 0.00 -1.32; Co -1.25 2.49 -1.30; Co -1.25 -2.49 -1.30; Co 1.25 -2.49 -1.30; Co 1.25 2.49 -1.30; Co 0.00 1.26 -3.05; Co 0.00 -1.26 -3.05; Co -3.77 0.00 -1.32; Co 3.77 0.00 -1.32; Co -2.52 1.27 -3.04; Co -2.52 -1.27 -3.04; Co 2.52 -1.27 -3.04; Co 2.52 1.27 -3.04"}}, "clean_surface": {"work_function_eV": {"RPBE": 4.36, "r²SCAN+rVV10": 4.43}, "top_layer's_d_band_centre_from_the_Fermi_level_eV": {"RPBE": {"Co": -1.45}}, "largest_Hirshfeld_moment_of_an_atom_muB": {"RPBE": 1.9, "r²SCAN+rVV10": 1.97}}, "free_atom": {"moment_muB": {"RPBE": 1.0, "r²SCAN+rVV10": 1.0}}, "run_times": ["r²SCAN+rVV10 relaxation of a bulk metal in the DFT code (1 atoms): 13 s on 8 vCPUs (AMD EPYC).", "r²SCAN+rVV10 relaxation of a clean slab (80 atoms): 447 s on 16 vCPUs (AMD EPYC).", "RPBE relaxation of a bulk metal in the DFT code (1 atoms): 6 s on 8 vCPUs (AMD EPYC).", "RPBE relaxation of a clean slab, 2 runs (80 atoms): 51 to 376 s each on 16 vCPUs (AMD EPYC, Intel Xeon).", "search for sites and paths on the learned potential PET-OMat-S v1.0.0 (81 atoms): 100 s on 8 vCPUs (AMD EPYC).", "RPBE single points that steer the search in the DFT code, 3 runs (81 atoms): 10 to 14 s each on one H100.", "search for sites and paths on the learned potential PET-OMat-S v1.0.0, corrected to the DFT points so far, 3 runs (81 atoms): 71 to 99 s each on 8 vCPUs (AMD EPYC, Intel Xeon).", "RPBE points that settle a minimum, and its search for lower states, in the DFT code (81 atoms): 32 s on one H100.", "RPBE points that settle a saddle, and its search for lower states, in the DFT code (81 atoms): 51 s on one H100.", "RPBE single point of a clean slab, with the search for lower states, in the DFT code (80 atoms): 361 s on 16 vCPUs (AMD EPYC).", "RPBE states of a free atom in the DFT code (1 atoms): 189 s on 8 vCPUs (Intel Xeon).", "RPBE single points for the adatom's vibrations in the DFT code, 2 runs (81 atoms): 27 to 36 s each on one H100.", "r²SCAN+rVV10 single point of a clean slab, with the search for lower states, in the DFT code (80 atoms): 563 s on 16 vCPUs (Intel Xeon).", "r²SCAN+rVV10 states of a free atom in the DFT code (1 atoms): 610 s on 8 vCPUs (Intel Xeon).", "r²SCAN+rVV10 points that settle a minimum, and its search for lower states, in the DFT code (81 atoms): 49 s on one H100.", "r²SCAN+rVV10 points that settle a saddle, and its search for lower states, in the DFT code (81 atoms): 49 s on one H100."]}